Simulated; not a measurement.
{"material": "monolayer Bi₂Te₃ on TiC(100)", "family": "contacts to monolayer semiconductors", "design": {"channel": "Bi2Te3", "contact": "TiC", "face": null}, "system": "monolayer Bi₂Te₃ on TiC(100)", "channel": "Bi₂Te₃", "contact": "TiC", "contact_structure": "rock salt", "contact_face": "(100)", "method": "One unstrained sheet on a slab of the contact, relaxed in r²SCAN+rVV10 by our DFT code, with 0.1 eV of Gaussian smearing, from a structure that the learned potential PET-MAD had chosen and relaxed. The Fermi level and the electrostatic potential are from r²SCAN+rVV10 single points in our DFT code. The work of separation is from r²SCAN+rVV10 single points on the whole and its two parts, in our DFT code. The free sheet's HSE06 band edges, from our DFT code, with spin–orbit shifts from HSE06 runs with and without the coupling in our DFT code, are placed by the electrostatic potential at the sheet's innermost atoms. The values are the cells' weighted mean. The check against measurements used spin–orbit shifts from r²SCAN+rVV10 in VASP, and wasn't repeated with the shifts that are used here.", "check_against_measurements": {"summary": "Against published spectra of 18 monolayers on clean conductors (such as those of Bruix et al.), hole barriers were 0.20 eV off (root mean square, and 0.64 at worst), and the change from one channel to another 0.13 eV off, while three monolayer transistors' electron barriers (Xing et al. and Liu et al.) were 0.16 to 0.63 eV under the calculated ones. The change from one contact to another is much less sure: in those spectra it was 0.23 eV off, no better than predicting no change (0.20), and in devices, mostly of thicker flakes that were calculated as one sheet, it was 0.34 eV off against 0.42, a gain that rests on one laboratory's series, with only 5 of 14 large calculated changes measured at half their size or more. One more measured contact gave no result, as its relaxation didn't settle. A later comparison, with one spectrum each of MoSSe, WSSe, PtTe₂, phosphorene, arsenene and PbI₂ (such as that of Sakano et al.), was worse: their hole barriers were 0.38 eV off (0.73 for phosphorene), and a change of channel 0.41 eV, against 0.73 for predicting none. Beyond those, only the dichalcogenides of Mo and W, PtSe₂, InSe and GaSe were compared. The other properties, the metallic compounds and most of the other contacts weren't.", "properties": {"electron barrier": {"bar": "missed, with an error of 0.23 eV in a change of contact in spectra, against 0.20 for predicting no change, though it met the bar in devices and, over all the spectra, for a change of channel", "least_change_taken_as_resolved": "0.45 eV"}, "hole barrier": {"bar": "missed, with an error of 0.23 eV in a change of contact in spectra, against 0.20 for predicting no change, though it met the bar in devices and, over all the spectra, for a change of channel", "least_change_taken_as_resolved": "0.45 eV"}}, "failed": {"a barrier's change between two contacts, against spectra": "an error in a change of 0.23 eV, against a bar of 0.40 and 0.20 for predicting no change, though it beat that against devices"}}, "limits": "This is an ideal, clean and static contact to an undoped sheet, unlike a metal that is evaporated straight onto one. The free sheet's edges are moved rigidly, which leaves out the contact's screening of the gap and the mixing of their states. Barriers read from transistors can be far lower. Only pure Fe, Co and Ni have spin, and no charge density wave is looked for, though a contact's free top layer can relax into one. The sheet can shift one thin slab's work function by up to about 0.3 eV.", "caution": "Some of these results are doubtful; see the notes after them.", "definitions": "The electron barrier is the sheet's conduction edge less the Fermi level, and the hole barrier the Fermi level less its valence edge. The spacing is between the two facing planes of atoms. The work of separation parts the two without letting either relax.", "free_sheet": {"structure": "quintuple layer", "lattice_A": [4.372, 4.372], "ionisation_energy_eV": 5.577, "electron_affinity_eV": 5.139}, "values": {"electron_barrier_eV": -0.585, "hole_barrier_eV": 1.022, "work_function_of_slab_underside_eV": 4.612, "vacuum_level_change_on_adding_sheet_eV": -0.031, "rigid_work_of_separation_J_per_m2": 0.429, "spacing_between_outer_planes_A": 3.084}, "cells": [{"contact_thickness": "5 planes", "contact_strains": [0.0119, -0.0263], "area_A2": 82.77, "weight": 0.5, "values": {"electron_barrier_eV": -0.562, "hole_barrier_eV": 1.0, "work_function_of_slab_underside_eV": 4.634, "vacuum_level_change_on_adding_sheet_eV": -0.031, "rigid_work_of_separation_J_per_m2": 0.429, "spacing_between_outer_planes_A": 3.086}, "largest_force_eV_per_A": 0.016, "structure_from_learned_potential": {"cell_A": [[4.372, 0.0, 0.0], [-2.186, 18.932, 0.0], [0.0, 0.0, 33.348]], "symbols": ["Bi", "Bi", "Te", "Te", "Te", "Bi", "Bi", "Te", "Te", "Te", "Bi", "Bi", "Te", "Te", "Te", "Bi", "Bi", "Te", "Te", "Te", "Bi", "Bi", "Te", "Te", "Te", "Ti", "Ti", "Ti", "Ti", "Ti", "Ti", "Ti", "Ti", "Ti", "C", "C", "C", "C", "C", "C", "C", "C", "C", "Ti", "Ti", "Ti", "Ti", "Ti", "Ti", "Ti", "Ti", "Ti", "C", "C", "C", "C", "C", "C", "C", "C", "C", "Ti", "Ti", "Ti", "Ti", "Ti", "Ti", "Ti", "Ti", "Ti", "C", "C", "C", "C", "C", "C", "C", "C", "C", "Ti", "Ti", "Ti", "Ti", "Ti", "Ti", "Ti", "Ti", "Ti", "C", "C", "C", "C", "C", "C", "C", "C", "C", "Ti", "Ti", "Ti", "Ti", "Ti", "Ti", "Ti", "Ti", "Ti", "C", "C", "C", "C", "C", "C", "C", "C", "C"], "positions_A": [[1.162, 17.209, 24.609], [1.15, 19.686, 20.419], [3.428, 18.465, 22.507], [1.029, 17.141, 18.702], [1.1, 19.771, 26.314], [3.338, 20.999, 24.57], [3.343, 23.511, 20.41], [5.418, 22.255, 22.456], [3.484, 20.982, 18.672], [3.408, 23.534, 26.279], [1.199, 24.786, 24.551], [1.166, 27.328, 20.418], [3.449, 26.067, 22.467], [0.97, 24.843, 18.652], [1.228, 27.272, 26.32], [3.41, 28.557, 24.602], [3.46, 31.091, 20.508], [5.612, 29.825, 22.562], [3.491, 28.676, 18.691], [3.322, 31.07, 26.348], [1.17, 32.342, 24.623], [1.154, 34.843, 20.481], [3.28, 33.634, 22.574], [1.276, 32.309, 18.75], [1.199, 34.89, 26.342], [2.183, 2.104, 15.674], [0.003, 0.0, 15.628], [2.191, 6.308, 15.668], [0.0, 4.206, 15.628], [2.179, 10.514, 15.665], [0.002, 8.411, 15.629], [2.187, 14.725, 15.633], [-0.007, 12.623, 15.66], [0.007, 16.83, 15.666], [-0.002, 18.937, 15.704], [2.223, 16.828, 15.694], [2.182, 4.204, 15.7], [-0.034, 2.108, 15.698], [2.2, 8.404, 15.697], [0.037, 6.318, 15.698], [2.156, 12.616, 15.703], [-0.03, 10.527, 15.71], [0.015, 14.736, 15.703], [0.0, 2.104, 13.541], [2.186, 0.0, 13.541], [0.0, 6.31, 13.541], [2.186, 4.207, 13.541], [0.0, 10.518, 13.541], [2.186, 8.414, 13.541], [0.0, 14.725, 13.541], [2.186, 12.621, 13.541], [2.186, 16.828, 13.541], [0.0, 0.0, 13.552], [0.0, 16.828, 13.552], [0.0, 4.207, 13.552], [2.186, 2.104, 13.552], [0.0, 8.414, 13.552], [2.186, 6.31, 13.552], [0.0, 12.621, 13.552], [2.186, 10.518, 13.552], [2.186, 14.725, 13.552], [2.186, 2.104, 11.369], [4.372, 0.0, 11.369], [2.186, 6.31, 11.369], [0.0, 4.207, 11.369], [2.186, 10.518, 11.369], [0.0, 8.414, 11.369], [2.186, 14.725, 11.369], [0.0, 12.621, 11.369], [0.0, 16.828, 11.369], [2.186, 0.0, 11.367], [2.186, 16.828, 11.367], [2.186, 4.207, 11.367], [0.0, 2.104, 11.367], [2.186, 8.414, 11.367], [0.0, 6.31, 11.367], [2.186, 12.621, 11.367], [0.0, 10.518, 11.367], [0.0, 14.725, 11.367], [0.0, 2.104, 9.206], [0.0, 18.932, 9.206], [0.0, 6.31, 9.206], [2.186, 4.207, 9.206], [0.0, 10.518, 9.206], [2.186, 8.414, 9.206], [0.0, 14.725, 9.206], [2.186, 12.621, 9.206], [2.186, 16.828, 9.206], [-2.186, 18.932, 9.192], [0.0, 16.828, 9.192], [0.0, 4.207, 9.192], [2.186, 2.104, 9.192], [0.0, 8.414, 9.192], [2.186, 6.31, 9.192], [0.0, 12.621, 9.192], [2.186, 10.518, 9.192], [2.186, 14.725, 9.192], [2.186, 2.104, 7.103], [0.0, 0.0, 7.103], [2.186, 6.31, 7.103], [0.0, 4.207, 7.103], [2.186, 10.518, 7.103], [0.0, 8.414, 7.103], [2.186, 14.725, 7.103], [0.0, 12.621, 7.103], [0.0, 16.828, 7.103], [0.0, 18.932, 7.0], [2.186, 16.828, 7.0], [2.186, 4.207, 7.0], [0.0, 2.104, 7.0], [2.186, 8.414, 7.0], [0.0, 6.31, 7.0], [2.186, 12.621, 7.0], [0.0, 10.518, 7.0], [0.0, 14.725, 7.0]]}, "structure_after_dft": {"cell_A": [[4.372, 0.0, 0.0], [-2.186, 18.932, 0.0], [0.0, 0.0, 33.348]], "symbols": ["Bi", "Bi", "Te", "Te", "Te", "Bi", "Bi", "Te", "Te", "Te", "Bi", "Bi", "Te", "Te", "Te", "Bi", "Bi", "Te", "Te", "Te", "Bi", "Bi", "Te", "Te", "Te", "Ti", "Ti", "Ti", "Ti", "Ti", "Ti", "Ti", "Ti", "Ti", "C", "C", "C", "C", "C", "C", "C", "C", "C", "Ti", "Ti", "Ti", "Ti", "Ti", "Ti", "Ti", "Ti", "Ti", "C", "C", "C", "C", "C", "C", "C", "C", "C", "Ti", "Ti", "Ti", "Ti", "Ti", "Ti", "Ti", "Ti", "Ti", "C", "C", "C", "C", "C", "C", "C", "C", "C", "Ti", "Ti", "Ti", "Ti", "Ti", "Ti", "Ti", "Ti", "Ti", "C", "C", "C", "C", "C", "C", "C", "C", "C", "Ti", "Ti", "Ti", "Ti", "Ti", "Ti", "Ti", "Ti", "Ti", "C", "C", "C", "C", "C", "C", "C", "C", "C"], "positions_A": [[1.154, 17.211, 24.614], [1.135, 19.708, 20.494], [3.395, 18.477, 22.541], [1.119, 17.176, 18.77], [1.155, 19.759, 26.312], [3.374, 21.004, 24.595], [3.39, 23.509, 20.484], [5.494, 22.267, 22.519], [3.422, 20.989, 18.744], [3.368, 23.533, 26.301], [1.161, 24.791, 24.589], [1.145, 27.307, 20.491], [3.393, 26.062, 22.526], [1.091, 24.806, 18.732], [1.189, 27.295, 26.324], [3.374, 28.567, 24.617], [3.382, 31.079, 20.535], [5.561, 29.831, 22.574], [3.412, 28.612, 18.751], [3.345, 31.088, 26.341], [1.176, 32.349, 24.627], [1.183, 34.855, 20.53], [3.327, 33.624, 22.58], [1.193, 32.335, 18.788], [1.182, 34.893, 26.331], [2.18, 2.104, 15.649], [0.0, -0.0, 15.618], [2.192, 6.308, 15.642], [-0.001, 4.208, 15.618], [2.181, 10.514, 15.639], [0.003, 8.415, 15.621], [2.188, 14.724, 15.622], [-0.006, 12.624, 15.637], [0.007, 16.83, 15.64], [-0.002, 18.932, 15.716], [2.211, 16.826, 15.706], [2.181, 4.205, 15.713], [-0.025, 2.104, 15.709], [2.199, 8.407, 15.71], [0.026, 6.314, 15.705], [2.166, 12.618, 15.712], [-0.02, 10.521, 15.712], [0.011, 14.73, 15.711], [0.0, 2.104, 13.511], [2.186, 0.0, 13.511], [0.0, 6.31, 13.511], [2.186, 4.207, 13.511], [0.0, 10.518, 13.511], [2.186, 8.414, 13.511], [0.0, 14.725, 13.511], [2.186, 12.621, 13.511], [2.186, 16.828, 13.511], [0.0, 0.0, 13.536], [0.0, 16.828, 13.536], [0.0, 4.207, 13.536], [2.186, 2.104, 13.536], [0.0, 8.414, 13.536], [2.186, 6.31, 13.536], [0.0, 12.621, 13.536], [2.186, 10.518, 13.536], [2.186, 14.725, 13.536], [2.186, 2.104, 11.359], [4.372, 0.0, 11.359], [2.186, 6.31, 11.359], [0.0, 4.207, 11.359], [2.186, 10.518, 11.359], [0.0, 8.414, 11.359], [2.186, 14.725, 11.359], [0.0, 12.621, 11.359], [0.0, 16.828, 11.359], [2.186, 0.0, 11.356], [2.186, 16.828, 11.356], [2.186, 4.207, 11.356], [0.0, 2.104, 11.356], [2.186, 8.414, 11.356], [0.0, 6.31, 11.356], [2.186, 12.621, 11.356], [0.0, 10.518, 11.356], [0.0, 14.725, 11.356], [0.0, 2.104, 9.206], [0.0, 18.932, 9.206], [0.0, 6.31, 9.206], [2.186, 4.207, 9.206], [0.0, 10.518, 9.206], [2.186, 8.414, 9.206], [0.0, 14.725, 9.206], [2.186, 12.621, 9.206], [2.186, 16.828, 9.206], [-2.186, 18.932, 9.18], [0.0, 16.828, 9.18], [0.0, 4.207, 9.18], [2.186, 2.104, 9.18], [0.0, 8.414, 9.18], [2.186, 6.31, 9.18], [0.0, 12.621, 9.18], [2.186, 10.518, 9.18], [2.186, 14.725, 9.18], [2.186, 2.104, 7.093], [0.0, 0.0, 7.093], [2.186, 6.31, 7.093], [0.0, 4.207, 7.093], [2.186, 10.518, 7.093], [0.0, 8.414, 7.093], [2.186, 14.725, 7.093], [0.0, 12.621, 7.093], [0.0, 16.828, 7.093], [0.0, 18.932, 6.992], [2.186, 16.828, 6.992], [2.186, 4.207, 6.992], [0.0, 2.104, 6.992], [2.186, 8.414, 6.992], [0.0, 6.31, 6.992], [2.186, 12.621, 6.992], [0.0, 10.518, 6.992], [0.0, 14.725, 6.992]]}}, {"contact_thickness": "6 planes", "contact_strains": [0.0119, -0.0263], "area_A2": 82.77, "weight": 0.5, "values": {"electron_barrier_eV": -0.607, "hole_barrier_eV": 1.045, "work_function_of_slab_underside_eV": 4.59, "vacuum_level_change_on_adding_sheet_eV": -0.032, "rigid_work_of_separation_J_per_m2": 0.429, "spacing_between_outer_planes_A": 3.083}, "largest_force_eV_per_A": 0.014, "structure_from_learned_potential": {"cell_A": [[4.372, 0.0, 0.0], [-2.186, 18.932, 0.0], [0.0, 0.0, 35.535]], "symbols": ["Bi", "Bi", "Te", "Te", "Te", "Bi", "Bi", "Te", "Te", "Te", "Bi", "Bi", "Te", "Te", "Te", "Bi", "Bi", "Te", "Te", "Te", "Bi", "Bi", "Te", "Te", "Te", "Ti", "Ti", "Ti", "Ti", "Ti", "Ti", "Ti", "Ti", "Ti", "C", "C", "C", "C", "C", "C", "C", "C", "C", "Ti", "Ti", "Ti", "Ti", "Ti", "Ti", "Ti", "Ti", "Ti", "C", "C", "C", "C", "C", "C", "C", "C", "C", "Ti", "Ti", "Ti", "Ti", "Ti", "Ti", "Ti", "Ti", "Ti", "C", "C", "C", "C", "C", "C", "C", "C", "C", "Ti", "Ti", "Ti", "Ti", "Ti", "Ti", "Ti", "Ti", "Ti", "C", "C", "C", "C", "C", "C", "C", "C", "C", "Ti", "Ti", "Ti", "Ti", "Ti", "Ti", "Ti", "Ti", "Ti", "C", "C", "C", "C", "C", "C", "C", "C", "C", "Ti", "Ti", "Ti", "Ti", "Ti", "Ti", "Ti", "Ti", "Ti", "C", "C", "C", "C", "C", "C", "C", "C", "C"], "positions_A": [[1.16, 17.211, 26.795], [1.148, 19.688, 22.604], [3.426, 18.468, 24.693], [1.027, 17.143, 20.887], [1.098, 19.773, 28.499], [3.336, 21.002, 26.755], [3.342, 23.513, 22.595], [5.417, 22.257, 24.641], [3.482, 20.983, 20.857], [3.406, 23.535, 28.466], [1.196, 24.788, 26.737], [1.164, 27.329, 22.604], [3.446, 26.069, 24.653], [0.97, 24.845, 20.837], [1.225, 27.274, 28.506], [3.407, 28.559, 26.788], [3.456, 31.093, 22.694], [5.609, 29.827, 24.748], [3.489, 28.678, 20.876], [3.319, 31.072, 28.534], [1.167, 32.344, 26.809], [1.151, 34.845, 22.666], [3.278, 33.635, 24.76], [1.272, 32.312, 20.936], [1.197, 34.892, 28.528], [2.183, 2.104, 17.857], [0.003, 0.001, 17.812], [2.191, 6.308, 17.851], [0.0, 4.206, 17.812], [2.179, 10.514, 17.848], [0.002, 8.411, 17.813], [2.187, 14.725, 17.816], [-0.007, 12.623, 17.843], [0.007, 16.83, 17.849], [-0.002, 18.937, 17.888], [2.223, 16.828, 17.879], [2.182, 4.204, 17.885], [-0.034, 2.109, 17.882], [2.2, 8.404, 17.882], [0.037, 6.318, 17.882], [2.156, 12.616, 17.888], [-0.03, 10.528, 17.894], [0.015, 14.736, 17.888], [0.0, 2.104, 15.722], [2.186, 0.0, 15.722], [0.0, 6.31, 15.722], [2.186, 4.207, 15.722], [0.0, 10.518, 15.722], [2.186, 8.414, 15.722], [0.0, 14.725, 15.722], [2.186, 12.621, 15.722], [2.186, 16.828, 15.722], [0.0, 0.0, 15.737], [0.0, 16.828, 15.737], [0.0, 4.207, 15.737], [2.186, 2.104, 15.737], [0.0, 8.414, 15.737], [2.186, 6.31, 15.737], [0.0, 12.621, 15.737], [2.186, 10.518, 15.737], [2.186, 14.725, 15.737], [2.186, 2.104, 13.551], [4.372, 0.0, 13.551], [2.186, 6.31, 13.551], [0.0, 4.207, 13.551], [2.186, 10.518, 13.551], [0.0, 8.414, 13.551], [2.186, 14.725, 13.551], [0.0, 12.621, 13.551], [0.0, 16.828, 13.551], [2.186, 0.0, 13.555], [2.186, 16.828, 13.555], [2.186, 4.207, 13.555], [0.0, 2.104, 13.555], [2.186, 8.414, 13.555], [0.0, 6.31, 13.555], [2.186, 12.621, 13.555], [0.0, 10.518, 13.555], [0.0, 14.725, 13.555], [0.0, 2.104, 11.372], [0.0, 18.932, 11.372], [0.0, 6.31, 11.372], [2.186, 4.207, 11.372], [0.0, 10.518, 11.372], [2.186, 8.414, 11.372], [0.0, 14.725, 11.372], [2.186, 12.621, 11.372], [2.186, 16.828, 11.372], [-2.186, 18.932, 11.366], [0.0, 16.828, 11.366], [0.0, 4.207, 11.366], [2.186, 2.104, 11.366], [0.0, 8.414, 11.366], [2.186, 6.31, 11.366], [0.0, 12.621, 11.366], [2.186, 10.518, 11.366], [2.186, 14.725, 11.366], [2.186, 2.104, 9.208], [0.0, 0.0, 9.208], [2.186, 6.31, 9.208], [0.0, 4.207, 9.208], [2.186, 10.518, 9.208], [0.0, 8.414, 9.208], [2.186, 14.725, 9.208], [0.0, 12.621, 9.208], [0.0, 16.828, 9.208], [0.0, 18.932, 9.19], [2.186, 16.828, 9.19], [2.186, 4.207, 9.19], [0.0, 2.104, 9.19], [2.186, 8.414, 9.19], [0.0, 6.31, 9.19], [2.186, 12.621, 9.19], [0.0, 10.518, 9.19], [0.0, 14.725, 9.19], [0.0, 2.104, 7.102], [2.186, 0.0, 7.102], [0.0, 6.31, 7.102], [2.186, 4.207, 7.102], [0.0, 10.518, 7.102], [2.186, 8.414, 7.102], [0.0, 14.725, 7.102], [2.186, 12.621, 7.102], [2.186, 16.828, 7.102], [0.0, 0.0, 7.0], [0.0, 16.828, 7.0], [0.0, 4.207, 7.0], [2.186, 2.104, 7.0], [0.0, 8.414, 7.0], [2.186, 6.31, 7.0], [0.0, 12.621, 7.0], [2.186, 10.518, 7.0], [2.186, 14.725, 7.0]]}, "structure_after_dft": {"cell_A": [[4.372, 0.0, 0.0], [-2.186, 18.932, 0.0], [0.0, 0.0, 35.535]], "symbols": ["Bi", "Bi", "Te", "Te", "Te", "Bi", "Bi", "Te", "Te", "Te", "Bi", "Bi", "Te", "Te", "Te", "Bi", "Bi", "Te", "Te", "Te", "Bi", "Bi", "Te", "Te", "Te", "Ti", "Ti", "Ti", "Ti", "Ti", "Ti", "Ti", "Ti", "Ti", "C", "C", "C", "C", "C", "C", "C", "C", "C", "Ti", "Ti", "Ti", "Ti", "Ti", "Ti", "Ti", "Ti", "Ti", "C", "C", "C", "C", "C", "C", "C", "C", "C", "Ti", "Ti", "Ti", "Ti", "Ti", "Ti", "Ti", "Ti", "Ti", "C", "C", "C", "C", "C", "C", "C", "C", "C", "Ti", "Ti", "Ti", "Ti", "Ti", "Ti", "Ti", "Ti", "Ti", "C", "C", "C", "C", "C", "C", "C", "C", "C", "Ti", "Ti", "Ti", "Ti", "Ti", "Ti", "Ti", "Ti", "Ti", "C", "C", "C", "C", "C", "C", "C", "C", "C", "Ti", "Ti", "Ti", "Ti", "Ti", "Ti", "Ti", "Ti", "Ti", "C", "C", "C", "C", "C", "C", "C", "C", "C"], "positions_A": [[1.152, 17.213, 26.791], [1.133, 19.711, 22.67], [3.392, 18.479, 24.718], [1.12, 17.178, 20.946], [1.154, 19.761, 28.489], [3.372, 21.006, 26.772], [3.387, 23.512, 22.66], [5.493, 22.269, 24.696], [3.418, 20.991, 20.921], [3.366, 23.535, 28.477], [1.16, 24.793, 26.766], [1.144, 27.309, 22.668], [3.391, 26.064, 24.703], [1.091, 24.808, 20.909], [1.187, 27.297, 28.501], [3.372, 28.57, 26.794], [3.38, 31.081, 22.711], [5.558, 29.833, 24.75], [3.41, 28.613, 20.927], [3.344, 31.09, 28.517], [1.175, 32.351, 26.804], [1.182, 34.857, 22.706], [3.327, 33.626, 24.756], [1.19, 32.336, 20.964], [1.179, 34.895, 28.508], [2.179, 2.104, 17.825], [0.0, -0.0, 17.795], [2.192, 6.308, 17.818], [-0.001, 4.208, 17.796], [2.181, 10.514, 17.816], [0.003, 8.415, 17.798], [2.188, 14.723, 17.799], [-0.006, 12.625, 17.814], [0.008, 16.831, 17.816], [-0.002, 18.932, 17.897], [2.21, 16.826, 17.888], [2.182, 4.205, 17.894], [-0.024, 2.104, 17.891], [2.198, 8.408, 17.891], [0.024, 6.314, 17.887], [2.167, 12.618, 17.894], [-0.019, 10.521, 17.893], [0.011, 14.73, 17.892], [0.0, 2.104, 15.686], [2.186, 0.0, 15.686], [0.0, 6.31, 15.686], [2.186, 4.207, 15.686], [0.0, 10.518, 15.686], [2.186, 8.414, 15.686], [0.0, 14.725, 15.686], [2.186, 12.621, 15.686], [2.186, 16.828, 15.686], [0.0, 0.0, 15.715], [0.0, 16.828, 15.715], [0.0, 4.207, 15.715], [2.186, 2.104, 15.715], [0.0, 8.414, 15.715], [2.186, 6.31, 15.715], [0.0, 12.621, 15.715], [2.186, 10.518, 15.715], [2.186, 14.725, 15.715], [2.186, 2.104, 13.533], [4.372, 0.0, 13.533], [2.186, 6.31, 13.533], [0.0, 4.207, 13.533], [2.186, 10.518, 13.533], [0.0, 8.414, 13.533], [2.186, 14.725, 13.533], [0.0, 12.621, 13.533], [0.0, 16.828, 13.533], [2.186, 0.0, 13.544], [2.186, 16.828, 13.544], [2.186, 4.207, 13.544], [0.0, 2.104, 13.544], [2.186, 8.414, 13.544], [0.0, 6.31, 13.544], [2.186, 12.621, 13.544], [0.0, 10.518, 13.544], [0.0, 14.725, 13.544], [0.0, 2.104, 11.375], [0.0, 18.932, 11.375], [0.0, 6.31, 11.375], [2.186, 4.207, 11.375], [0.0, 10.518, 11.375], [2.186, 8.414, 11.375], [0.0, 14.725, 11.375], [2.186, 12.621, 11.375], [2.186, 16.828, 11.375], [-2.186, 18.932, 11.361], [0.0, 16.828, 11.361], [0.0, 4.207, 11.361], [2.186, 2.104, 11.361], [0.0, 8.414, 11.361], [2.186, 6.31, 11.361], [0.0, 12.621, 11.361], [2.186, 10.518, 11.361], [2.186, 14.725, 11.361], [2.186, 2.104, 9.222], [0.0, 0.0, 9.222], [2.186, 6.31, 9.222], [0.0, 4.207, 9.222], [2.186, 10.518, 9.222], [0.0, 8.414, 9.222], [2.186, 14.725, 9.222], [0.0, 12.621, 9.222], [0.0, 16.828, 9.222], [0.0, 18.932, 9.193], [2.186, 16.828, 9.193], [2.186, 4.207, 9.193], [0.0, 2.104, 9.193], [2.186, 8.414, 9.193], [0.0, 6.31, 9.193], [2.186, 12.621, 9.193], [0.0, 10.518, 9.193], [0.0, 14.725, 9.193], [0.0, 2.104, 7.108], [2.186, 0.0, 7.108], [0.0, 6.31, 7.108], [2.186, 4.207, 7.108], [0.0, 10.518, 7.108], [2.186, 8.414, 7.108], [0.0, 14.725, 7.108], [2.186, 12.621, 7.108], [2.186, 16.828, 7.108], [0.0, 0.0, 7.002], [0.0, 16.828, 7.002], [0.0, 4.207, 7.002], [2.186, 2.104, 7.002], [0.0, 8.414, 7.002], [2.186, 6.31, 7.002], [0.0, 12.621, 7.002], [2.186, 10.518, 7.002], [2.186, 14.725, 7.002]]}}], "notes_on_the_results": {"notes": ["a negative electron barrier means that there is none, and its size is overstated, by up to 0.79 eV, since in the slab's own method, which has no spin–orbit coupling, that band begins to fill so much later"]}, "run_times": ["starting structure from the learned potential PET-MAD, 2 runs (115 to 133 atoms): 81 to 84 s each on 16 vCPUs (AMD EPYC, Intel Xeon).", "r²SCAN+rVV10 relaxation in our DFT code, 2 runs (115 to 133 atoms): 401 to 777 s each on 60 vCPUs (AMD EPYC, Intel Xeon).", "r²SCAN+rVV10 single point in our DFT code, 2 runs (115 to 133 atoms): 172 to 374 s each on 60 vCPUs (AMD EPYC, Intel Xeon).", "r²SCAN+rVV10 single points on the whole and its two parts in our DFT code, 2 runs (115 to 133 atoms): 226 to 749 s each on 60 vCPUs (AMD EPYC, Intel Xeon).", "HSE06 run on the free sheet of Bi₂Te₃ for its spin–orbit shifts, without the coupling, started from r²SCAN, in our DFT code (5 atoms): 61 s on 16 vCPUs (Intel Xeon).", "HSE06 run on the free sheet of Bi₂Te₃ for its spin–orbit shifts, with the coupling, started from r²SCAN, in our DFT code (5 atoms): 1,877 s on 16 vCPUs (Intel Xeon)."]}